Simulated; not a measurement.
{"formula": "AgAu5Zn3", "space_group": "P6_3/mcm", "property": "plasma frequency and Fermi velocity", "method": {"name": "r²SCAN", "program": "The DFT code and BoltzTraP2 26.3.1", "known_error": "In our tests on 28 metals, its plasma frequencies missed the measured ones by 13% in the median and were mostly too high, most of all in the magnets Fe and FeSn, at 1.7 and 2.6 times the measured."}, "notes": ["BoltzTraP2 interpolated the bands from 1037 irreducible k-points. The sums over the Fermi surface are at 300 K, without spin–orbit coupling. The plasma frequency is Drude's, unscreened. All electrons are taken to have one mean free path λ, which isn't calculated. Correlations that make electrons heavier are left out."], "values": {"plasma_frequency_eV": 7.79, "rms_fermi_velocity_1e5_m_per_s": 11.9, "resistivity_times_mean_free_path_1e-16_ohm_m2": 10.1, "lowest_plasma_frequency_eV": 7.24, "highest_plasma_frequency_eV": 8.05, "resistivity_times_mean_free_path_along_best_axis_1e-16_ohm_m2": 9.89, "resistivity_times_mean_free_path_along_worst_axis_1e-16_ohm_m2": 10.7}, "structure": {"cell": {"a": 7.786, "c": 5.617}, "sites": [["Ag", "2b", 0, 0, 0], ["Au", "4d", "1/3", "2/3", 0], ["Au", "6g", 0.3278, 0, 0.25], ["Zn", "6g", 0.663, 0, 0.25]], "relaxed_in": "r²SCAN", "starting_structure": "a calculated one from the Alexandria database"}, "ground_state": {"method": "r²SCAN", "program": "dft", "energy_above_hull_meV_per_atom": 18, "magnetic_order": "none"}, "notes_on_the_results": {"notes": ["The plasma frequency is 8.05 eV in the ab plane and 7.24 along c, with a root mean square of 7.79. On their own k-mesh, these sums have 0.27 states per eV and atom at the Fermi level.", "The resistivity times λ is 9.89 × 10⁻¹⁶ Ω m² in the ab plane and 10.7 along c, with a harmonic mean of 10.1."]}, "run_times": {"this_property": ["r²SCAN single point with band energies, 10 runs (18 atoms, 175 k-points): from 13 s (bands at 35 k-points) to 1.7 min (bands at 396 k-points) on 16 vCPUs, summing to 9.7 min.", "BoltzTraP2, band interpolation and Boltzmann transport, 5 runs (18 atoms, 7 bands): from 8 s (35 irreducible k-points) to 25 s (1,037 irreducible k-points) on 4 vCPUs (AMD EPYC), summing to 73 s.", "Together these used 2.7 vCPU-hours."]}}